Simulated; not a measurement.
{"material": "LaPd₅ on Si(110)", "family": "metallic compounds on silicon and germanium", "design": {"semiconductor": "Si", "face": "(110)", "contact": "LaPd5"}, "name": "LaPd₅ on Si(110)", "semiconductor": "Si", "semiconductor_face": "(110)", "contact": "LaPd5", "contact_structure": "relaxed from COD 1522597", "contact_space_group": "P6/mmm", "spin": "none, so any magnetic order is left out", "terminating_element": null, "segregated_element": null, "method": "Periodic cells of alternating semiconductor and contact, each with two interfaces and its own orientation of the contact, which takes the strain. The learned potential PET-MAD chose each cell's endings and arrangement. Our DFT code then relaxed all but the semiconductor's middle in r²SCAN (PAW, 480 eV). A barrier joins r²SCAN's Fermi level to the bulk's HSE06 band edges through the electrostatic potential in that middle, with spin–orbit coupling in the valence edge. It and the interface energy are means of the cell's two interfaces. The interface energy is against the bulk semiconductor and the strained contact, whose strain energy is the learned potential's, at the chemical potentials given, which are in the middle of any range that is left free, and against the pure element for any added atoms. That with no reservoir has each cell at the potentials that favour it least, of those that the two crystals allow. A relaxation has settled once its forces are under 0.12 eV/Å and the next step promises under 0.03 eV, or once they are under 0.35 eV/Å and two steps have gained under 0.03 eV.", "check_against_measurements": {"summary": "This method failed its comparison with measurements on such contacts. Against published barriers of 12 compound contacts on Si and Ge, half of them sputtered nitrides and most with one reading, it was 0.30 eV off (root mean square). The difference between two contacts was 0.36 eV off, which is worse than the 0.26 eV of predicting none, and had the right sign in only 7 of 18 pairs that differ by 0.2 eV or more. Three of the nitrides, including the worst miss, had an amorphous layer at the interface, which the calculation lacks, but it fails without them too. SiGe and interface energies are unchecked. So these values are this method's, and aren't known to be a real contact's.", "properties": {}}, "notes": ["every interface is clean and at 0 K; the search lets the outer 3 to 4 Å of each crystal mix, which for a reactive metal can take up most or all of the contact, as that may be only 11 Å thick", "the search is short and can miss the lowest arrangement, and the barriers have no image lowering or band bending", "the k-mesh is shifted to leave out the zone's centre, so states at a band's very edge aren't sampled; a negative barrier means that the Fermi level lies in the band, and its size is rough", "VASP supplied the band edges' small steps from the k-mesh to the true extrema, and the spin–orbit shift"], "caution": "Some of these results are doubtful; see the notes after them.", "electron_barrier_eV": 0.54, "hole_barrier_eV": 0.58, "hse06_band_gap_eV": 1.12, "interface_energy_J_per_m2": -0.99, "interface_energy_with_no_reservoir_J_per_m2": -0.79, "values_are": "means over the cells", "cells_without_a_result": 0, "barrier_standard_error_eV": 0.1, "barrier_standard_error_is": "from the 0.14 eV by which such a contact's cells usually scatter", "chemical_potentials_against_the_elements_eV": {"Si": 0.0, "La": -1.82, "Pd": -0.36}, "cells": [{"contact_face": "(0001)", "contact_strains_percent": [3.9, 1.8], "area_angstrom2": 104.6, "formula": "La13Pd71Si128", "electron_barrier_eV": 0.53, "hole_barrier_eV": 0.59, "interface_energy_J_per_m2": -1.16, "rough_electron_barriers_at_the_semiconductors_upper_and_lower_faces_from_the_field_in_its_middle_eV": [0.6, 0.46], "depth_of_the_deepest_atom_whose_bonding_differs_from_the_bulks_angstrom": 5.8, "k_mesh": [6, 2, 1], "largest_force_eV_per_angstrom": 0.068, "relaxation_settled": true, "thickest_mixed_layer_angstrom": 6.7, "contact_atoms": 84, "contact_atoms_over_3.6_angstrom_from_the_semiconductors": 19, "structure_from_the_learned_potential": {"lattice_angstrom": [[0.0, 5.44, 0.0], [-19.232, 0.0, 0.0], [-6.846, 0.123, 37.293]], "species": ["La", "La", "La", "La", "Si", "Si", "Si", "Si", "Pd", "Pd", "Pd", "Pd", "Pd", "Pd", "Pd", "Pd", "Pd", "Si", "Si", "Si", "Si", "Pd", "Si", "Pd", "Pd", "Pd", "La", "Si", "Pd", "Si", "Pd", "Si", "Pd", "Si", "Si", "Si", "Pd", "Si", "Si", "Pd", "Si", "Si", "Si", "Si", "Si", "Si", "Si", "Si", "Si", "Si", "Si", "Si", "Si", "Si", "Si", "Si", "Si", "Si", "Si", "Si", "Si", "Si", "Si", "Si", "Si", "Si", "Si", "Si", "Si", "Si", "Si", "Si", "Si", "Si", "Si", "Si", "Si", "Si", "Si", "Si", "Si", "Si", "Si", "Si", "Si", "Si", "Si", "Si", "Si", "Si", "Si", "Si", "Si", "Si", "Si", "Si", "Si", "Si", "Si", "Si", "Si", "Si", "Si", "Si", "Si", "Si", "Si", "Si", "Si", "Si", "Si", "Si", "Si", "Si", "Si", "Si", "Si", "Si", "Si", "Si", "Si", "Si", "Si", "Si", "Si", "Si", "Si", "Si", "Si", "Si", "Pd", "Pd", "Si", "Si", "Si", "Si", "Si", "Si", "Si", "Pd", "Si", "Pd", "Pd", "Pd", "Si", "Pd", "Pd", "Si", "Pd", "Pd", "Si", "Si", "Pd", "Si", "Si", "Si", "Pd", "Pd", "Pd", "Si", "Si", "Pd", "Pd", "Pd", "Pd", "Pd", "Pd", "Pd", "Si", "Si", "Si", "Si", "La", "La", "La", "La", "Pd", "Pd", "Pd", "Pd", "Pd", "Pd", "Pd", "Pd", "Pd", "Pd", "Pd", "Pd", "La", "La", "La", "La", "Pd", "Pd", "Pd", "Pd", "Pd", "Pd", "Pd", "Pd", "Pd", "Pd", "Pd", "Pd", "Pd", "Pd", "Pd", "Pd", "Pd", "Pd", "Pd", "Pd"], "cartesian_positions_angstrom": [[-13.933, 3.941, -14.622], [-4.373, 4.088, -14.443], [-9.445, 1.099, -13.992], [-18.388, 1.231, -14.092], [-6.142, 1.394, -14.236], [-7.749, 3.719, -14.203], [-1.12, 3.779, -14.154], [-2.496, 1.645, -14.086], [-16.991, 3.962, -13.615], [-10.559, 3.894, -13.618], [-12.409, 1.078, -13.512], [-15.328, 1.392, -13.463], [-4.361, 1.067, -12.651], [-1.717, 5.482, -12.571], [-6.864, 5.258, -12.533], [-6.751, 2.541, -12.244], [-2.573, 2.963, -11.81], [-19.027, 3.903, -12.127], [-12.123, 4.606, -12.0], [-13.521, 2.397, -11.842], [-8.853, 3.752, -11.782], [-14.492, 4.767, -11.79], [-4.704, 4.195, -11.38], [-17.263, 5.407, -11.314], [-10.927, 2.392, -11.284], [-0.144, 1.848, -10.979], [-16.331, 2.652, -10.712], [-7.143, 1.066, -10.304], [-4.853, 2.107, -10.049], [-11.596, 0.19, -9.977], [-6.975, 4.062, -9.999], [-2.207, 1.672, -9.808], [-1.011, 4.772, -9.953], [-3.756, 5.342, -9.575], [-9.422, 1.409, -9.66], [-13.588, 1.398, -9.633], [-9.683, 4.301, -9.476], [-15.5, 5.378, -9.566], [-18.198, 0.622, -9.202], [-5.977, 0.419, -8.198], [-5.74, 2.797, -7.817], [-1.866, 2.819, -7.763], [-11.518, 4.112, -7.772], [-19.124, 4.222, -7.755], [-17.456, 2.547, -7.709], [-13.45, 2.75, -7.73], [-15.464, 3.948, -7.707], [-9.648, 2.6, -7.63], [-7.757, 4.032, -7.692], [-3.81, 4.115, -7.585], [-13.469, 1.355, -5.804], [-9.624, 1.304, -5.707], [-5.757, 1.389, -5.803], [-1.88, 1.42, -5.81], [-17.321, 1.328, -5.725], [-11.554, -0.022, -5.798], [-7.676, 0.001, -5.797], [-3.811, 0.068, -5.717], [-0.01, -0.001, -5.749], [-15.41, -0.039, -5.806], [-11.539, 4.08, -3.846], [-7.693, 4.08, -3.846], [-3.846, 4.08, -3.846], [0.0, 4.08, -3.846], [-15.386, 4.08, -3.846], [-9.616, 2.72, -3.846], [-5.77, 2.72, -3.846], [-1.923, 2.72, -3.846], [-17.309, 2.72, -3.846], [-13.462, 2.72, -3.846], [-9.616, 1.36, -1.923], [-5.77, 1.36, -1.923], [-1.923, 1.36, -1.923], [-17.309, 1.36, -1.923], [-13.462, 1.36, -1.923], [-7.693, 0.0, -1.923], [-3.846, 0.0, -1.923], [-19.232, 0.0, -1.923], [-15.386, 0.0, -1.923], [-11.539, 0.0, -1.923], [-7.693, 4.08, 0.0], [-3.846, 4.08, 0.0], [0.0, 4.08, 0.0], [-15.386, 4.08, 0.0], [-11.539, 4.08, 0.0], [-5.77, 2.72, 0.0], [-1.923, 2.72, 0.0], [-17.309, 2.72, 0.0], [-13.462, 2.72, 0.0], [-9.616, 2.72, 0.0], [-5.77, 1.36, 1.923], [-1.923, 1.36, 1.923], [-17.309, 1.36, 1.923], [-13.462, 1.36, 1.923], [-9.616, 1.36, 1.923], [-3.846, 0.0, 1.923], [-19.232, 0.0, 1.923], [-15.386, 0.0, 1.923], [-11.539, 0.0, 1.923], [-7.693, 0.0, 1.923], [-3.846, 4.08, 3.846], [0.0, 4.08, 3.846], [-15.386, 4.08, 3.846], [-11.539, 4.08, 3.846], [-7.693, 4.08, 3.846], [-1.923, 2.72, 3.846], [-17.309, 2.72, 3.846], [-13.462, 2.72, 3.846], [-9.616, 2.72, 3.846], [-5.77, 2.72, 3.846], [-1.908, 1.283, 5.726], [-17.313, 1.394, 5.828], [-13.451, 1.354, 5.817], [-9.644, 1.372, 5.755], [-5.781, 1.362, 5.76], [0.026, -0.035, 5.824], [-15.391, 0.053, 5.698], [-11.522, -0.026, 5.832], [-7.72, 0.06, 5.712], [-3.857, -0.001, 5.746], [-3.821, 4.012, 7.596], [-9.525, 2.636, 7.734], [-0.059, 3.983, 7.747], [-5.86, 2.812, 7.61], [-7.779, 4.214, 7.651], [-1.941, 2.597, 7.631], [-15.384, 4.173, 7.6], [-11.51, 3.964, 7.78], [-17.254, 2.752, 7.814], [-13.518, 2.754, 7.77], [-12.566, 0.601, 8.424], [-8.618, 0.807, 9.204], [-3.341, 5.018, 9.642], [-14.782, 5.521, 9.424], [-10.795, -0.093, 9.835], [-0.84, 4.811, 9.844], [-6.138, 2.061, 9.809], [-1.98, 1.653, 9.812], [-16.462, 1.793, 9.897], [-10.852, 2.496, 9.949], [-7.382, 4.401, 10.071], [-13.877, 2.193, 10.193], [-5.223, 4.032, 10.943], [-17.72, 3.808, 10.785], [-8.588, 2.562, 10.788], [-18.812, 1.208, 10.663], [-4.19, 1.342, 10.871], [-15.155, 3.998, 11.158], [-2.412, 3.569, 11.289], [-7.096, 0.714, 11.677], [-12.245, 2.786, 12.011], [-11.238, 5.129, 12.154], [-16.519, 0.421, 12.234], [-0.3, 2.963, 12.264], [-16.901, 2.717, 12.767], [-18.863, 5.239, 12.652], [-1.792, 1.106, 12.69], [-9.889, 2.689, 12.74], [-13.689, 5.077, 12.916], [-6.377, 4.12, 13.051], [-8.997, 0.058, 13.085], [-14.487, 2.433, 12.934], [-4.242, 5.352, 13.277], [-4.285, 2.631, 13.31], [-12.071, 1.544, 14.124], [-18.705, 1.59, 14.216], [-17.564, 4.201, 14.462], [-8.113, 3.812, 14.618], [-9.665, 1.598, 14.999], [-3.102, 1.287, 14.888], [-14.415, 3.913, 14.905], [-4.884, 4.022, 15.134], [-6.568, 1.264, 15.086], [-1.454, 4.043, 14.902], [-11.237, 4.262, 15.182], [-15.937, 1.243, 15.395], [-8.828, 2.744, 17.041], [-3.888, 5.399, 16.778], [-18.41, 2.759, 16.787], [-13.532, 5.415, 16.641], [-6.417, 4.032, 16.869], [-1.474, 1.339, 16.612], [-15.982, 4.0, 16.759], [-11.201, 1.383, 16.853], [-3.912, 2.654, 16.778], [-18.342, 5.478, 16.791], [-13.538, 2.678, 16.778], [-8.796, 5.462, 16.761], [-6.258, 1.458, 19.164], [-1.515, 4.069, 18.881], [-16.125, 1.384, 19.268], [-11.212, 3.948, 19.025], [-7.876, 4.356, 19.11], [-3.041, 1.342, 19.041], [-17.619, 4.083, 19.037], [-12.785, 1.176, 19.046], [-4.75, 4.101, 19.082], [-0.013, 1.359, 19.027], [-14.441, 4.2, 18.987], [-9.686, 1.149, 19.138], [-8.779, 2.817, 21.13], [-3.925, 5.468, 21.33], [-18.394, 2.666, 21.336], [-13.702, 5.434, 21.408], [-6.294, 4.067, 21.404], [-1.534, 1.339, 21.313], [-16.059, 4.001, 21.252], [-11.171, 1.447, 21.45], [-3.914, 2.717, 21.32], [-18.385, 5.416, 21.322], [-13.631, 2.722, 21.141], [-8.668, 5.561, 21.546]]}, "structure_relaxed_in_r2scan": {"lattice_angstrom": [[0.0, 5.44, 0.0], [-19.232, 0.0, 0.0], [-6.829, 0.126, 37.263]], "species": ["La", "La", "La", "La", "Si", "Si", "Si", "Si", "Pd", "Pd", "Pd", "Pd", "Pd", "Pd", "Pd", "Pd", "Pd", "Si", "Si", "Si", "Si", "Pd", "Si", "Pd", "Pd", "Pd", "La", "Si", "Pd", "Si", "Pd", "Si", "Pd", "Si", "Si", "Si", "Pd", "Si", "Si", "Pd", "Si", "Si", "Si", "Si", "Si", "Si", "Si", "Si", "Si", "Si", "Si", "Si", "Si", "Si", "Si", "Si", "Si", "Si", "Si", "Si", "Si", "Si", "Si", "Si", "Si", "Si", "Si", "Si", "Si", "Si", "Si", "Si", "Si", "Si", "Si", "Si", "Si", "Si", "Si", "Si", "Si", "Si", "Si", "Si", "Si", "Si", "Si", "Si", "Si", "Si", "Si", "Si", "Si", "Si", "Si", "Si", "Si", "Si", "Si", "Si", "Si", "Si", "Si", "Si", "Si", "Si", "Si", "Si", "Si", "Si", "Si", "Si", "Si", "Si", "Si", "Si", "Si", "Si", "Si", "Si", "Si", "Si", "Si", "Si", "Si", "Si", "Si", "Si", "Si", "Si", "Pd", "Pd", "Si", "Si", "Si", "Si", "Si", "Si", "Si", "Pd", "Si", "Pd", "Pd", "Pd", "Si", "Pd", "Pd", "Si", "Pd", "Pd", "Si", "Si", "Pd", "Si", "Si", "Si", "Pd", "Pd", "Pd", "Si", "Si", "Pd", "Pd", "Pd", "Pd", "Pd", "Pd", "Pd", "Si", "Si", "Si", "Si", "La", "La", "La", "La", "Pd", "Pd", "Pd", "Pd", "Pd", "Pd", "Pd", "Pd", "Pd", "Pd", "Pd", "Pd", "La", "La", "La", "La", "Pd", "Pd", "Pd", "Pd", "Pd", "Pd", "Pd", "Pd", "Pd", "Pd", "Pd", "Pd", "Pd", "Pd", "Pd", "Pd", "Pd", "Pd", "Pd", "Pd"], "cartesian_positions_angstrom": [[-13.975, 3.955, -14.593], [-4.358, 4.136, -14.46], [-9.533, 1.152, -13.898], [-18.379, 1.205, -14.106], [-6.161, 1.446, -14.23], [-7.81, 3.742, -14.204], [-1.157, 3.741, -14.129], [-2.522, 1.646, -14.075], [-16.969, 3.972, -13.66], [-10.603, 3.944, -13.626], [-12.482, 1.048, -13.509], [-15.351, 1.378, -13.487], [-4.397, 1.11, -12.657], [-1.728, 5.481, -12.558], [-6.916, 5.313, -12.559], [-6.769, 2.596, -12.245], [-2.536, 2.917, -11.79], [-18.991, 3.888, -12.199], [-12.153, 4.575, -11.973], [-13.503, 2.419, -11.835], [-8.874, 3.796, -11.809], [-14.502, 4.827, -11.755], [-4.611, 4.228, -11.412], [-17.258, 5.435, -11.377], [-10.962, 2.402, -11.254], [-0.096, 1.888, -10.981], [-16.304, 2.703, -10.738], [-7.186, 1.098, -10.338], [-4.96, 2.166, -10.046], [-11.623, 0.177, -9.971], [-7.01, 4.128, -10.027], [-2.192, 1.545, -9.832], [-0.685, 4.776, -10.033], [-3.911, 5.426, -9.52], [-9.435, 1.408, -9.668], [-13.604, 1.399, -9.637], [-9.708, 4.324, -9.457], [-15.576, 5.455, -9.502], [-18.062, 0.652, -9.172], [-6.083, 0.464, -8.203], [-5.713, 2.786, -7.754], [-1.882, 2.776, -7.801], [-11.528, 4.119, -7.765], [-19.153, 4.192, -7.773], [-17.464, 2.553, -7.69], [-13.446, 2.75, -7.737], [-15.467, 3.952, -7.706], [-9.651, 2.613, -7.644], [-7.717, 4.0, -7.69], [-3.801, 4.113, -7.589], [-13.467, 1.357, -5.807], [-9.619, 1.311, -5.712], [-5.743, 1.364, -5.778], [-1.881, 1.421, -5.814], [-17.331, 1.313, -5.719], [-11.551, -0.018, -5.8], [-7.676, -0.009, -5.802], [-3.796, 0.051, -5.71], [-0.019, -0.018, -5.765], [-15.411, -0.039, -5.804], [-11.539, 4.08, -3.846], [-7.693, 4.08, -3.846], [-3.846, 4.08, -3.846], [0.0, 4.08, -3.846], [-15.386, 4.08, -3.846], [-9.616, 2.72, -3.846], [-5.77, 2.72, -3.846], [-1.923, 2.72, -3.846], [-17.309, 2.72, -3.846], [-13.462, 2.72, -3.846], [-9.616, 1.36, -1.923], [-5.77, 1.36, -1.923], [-1.923, 1.36, -1.923], [-17.309, 1.36, -1.923], [-13.462, 1.36, -1.923], [-7.693, 0.0, -1.923], [-3.846, 0.0, -1.923], [-19.232, 0.0, -1.923], [-15.386, 0.0, -1.923], [-11.539, 0.0, -1.923], [-7.693, 4.08, 0.0], [-3.846, 4.08, 0.0], [0.0, 4.08, 0.0], [-15.386, 4.08, 0.0], [-11.539, 4.08, 0.0], [-5.77, 2.72, 0.0], [-1.923, 2.72, 0.0], [-17.309, 2.72, 0.0], [-13.462, 2.72, 0.0], [-9.616, 2.72, 0.0], [-5.77, 1.36, 1.923], [-1.923, 1.36, 1.923], [-17.309, 1.36, 1.923], [-13.462, 1.36, 1.923], [-9.616, 1.36, 1.923], [-3.846, 0.0, 1.923], [-19.232, 0.0, 1.923], [-15.386, 0.0, 1.923], [-11.539, 0.0, 1.923], [-7.693, 0.0, 1.923], [-3.846, 4.08, 3.846], [0.0, 4.08, 3.846], [-15.386, 4.08, 3.846], [-11.539, 4.08, 3.846], [-7.693, 4.08, 3.846], [-1.923, 2.72, 3.846], [-17.309, 2.72, 3.846], [-13.462, 2.72, 3.846], [-9.616, 2.72, 3.846], [-5.77, 2.72, 3.846], [-1.899, 1.286, 5.734], [-17.314, 1.392, 5.829], [-13.452, 1.36, 5.805], [-9.638, 1.376, 5.756], [-5.766, 1.349, 5.745], [0.034, -0.044, 5.827], [-15.389, 0.048, 5.703], [-11.521, -0.017, 5.809], [-7.712, 0.058, 5.716], [-3.844, -0.007, 5.744], [-3.818, 4.016, 7.593], [-9.512, 2.653, 7.716], [-0.039, 3.99, 7.761], [-5.835, 2.781, 7.592], [-7.741, 4.181, 7.628], [-1.933, 2.612, 7.637], [-15.377, 4.151, 7.595], [-11.492, 3.98, 7.761], [-17.243, 2.731, 7.832], [-13.481, 2.767, 7.756], [-12.564, 0.606, 8.413], [-8.667, 0.81, 9.213], [-3.399, 5.038, 9.649], [-14.797, 5.516, 9.423], [-10.831, -0.033, 9.893], [-0.89, 4.835, 9.831], [-6.105, 2.113, 9.823], [-1.997, 1.64, 9.803], [-16.467, 1.78, 9.952], [-10.897, 2.557, 9.909], [-7.39, 4.41, 10.033], [-13.864, 2.183, 10.198], [-5.249, 4.042, 11.012], [-17.711, 3.774, 10.782], [-8.608, 2.582, 10.758], [-18.847, 1.209, 10.658], [-4.18, 1.377, 10.926], [-15.165, 3.99, 11.154], [-2.428, 3.577, 11.263], [-7.114, 0.767, 11.625], [-12.286, 2.902, 11.997], [-11.258, 5.209, 12.225], [-16.555, 0.412, 12.248], [-0.326, 2.962, 12.263], [-16.899, 2.707, 12.79], [-18.912, 5.226, 12.636], [-1.818, 1.136, 12.738], [-9.917, 2.904, 12.684], [-13.748, 5.035, 12.944], [-6.428, 4.177, 13.061], [-8.963, 0.045, 13.077], [-14.469, 2.407, 12.964], [-4.268, 5.388, 13.278], [-4.185, 2.682, 13.434], [-11.958, 1.431, 13.947], [-18.696, 1.567, 14.215], [-17.556, 4.219, 14.457], [-8.154, 3.816, 14.65], [-9.661, 1.585, 14.966], [-3.062, 1.198, 14.909], [-14.447, 3.905, 14.948], [-4.893, 4.135, 15.149], [-6.6, 1.323, 15.023], [-1.397, 4.001, 14.967], [-11.26, 4.19, 15.287], [-15.946, 1.254, 15.441], [-8.832, 2.741, 17.092], [-3.887, 5.392, 16.865], [-18.457, 2.805, 16.766], [-13.545, 5.432, 16.658], [-6.43, 4.077, 16.858], [-1.464, 1.303, 16.638], [-16.001, 3.996, 16.785], [-11.22, 1.407, 16.809], [-3.943, 2.639, 16.669], [-18.301, 5.512, 16.816], [-13.555, 2.692, 16.857], [-8.819, 5.467, 16.766], [-6.311, 1.431, 19.122], [-1.555, 4.161, 18.921], [-16.072, 1.393, 19.305], [-11.186, 3.901, 19.04], [-7.865, 4.366, 19.108], [-3.027, 1.487, 18.999], [-17.667, 4.072, 19.033], [-12.733, 1.122, 19.069], [-4.777, 3.979, 19.051], [0.037, 1.416, 19.02], [-14.473, 4.277, 19.006], [-9.713, 1.108, 19.133], [-8.769, 2.801, 21.077], [-3.944, 5.458, 21.21], [-18.452, 2.712, 21.343], [-13.742, 5.463, 21.455], [-6.295, 4.032, 21.374], [-1.545, 1.318, 21.267], [-16.082, 3.974, 21.22], [-11.18, 1.483, 21.42], [-3.904, 2.704, 21.306], [-18.363, 5.464, 21.288], [-13.627, 2.747, 21.096], [-8.658, 5.554, 21.549]]}}, {"contact_face": "(10-12)", "contact_strains_percent": [1.8, -6.4], "area_angstrom2": 104.6, "formula": "La14Pd62Si139", "electron_barrier_eV": 0.56, "hole_barrier_eV": 0.56, "interface_energy_J_per_m2": -0.81, "depth_of_the_deepest_atom_whose_bonding_differs_from_the_bulks_angstrom": 5.8, "k_mesh": [6, 2, 1], "largest_force_eV_per_angstrom": 0.071, "relaxation_settled": true, "thickest_mixed_layer_angstrom": 7.0, "contact_atoms": 76, "contact_atoms_over_3.6_angstrom_from_the_semiconductors": 25, "structure_from_the_learned_potential": {"lattice_angstrom": [[0.0, 5.44, 0.0], [-19.232, 0.0, 0.0], [0.822, -2.057, 38.819]], "species": ["Pd", "Pd", "Pd", "Pd", "Pd", "Pd", "La", "La", "Pd", "Pd", "Pd", "Si", "Pd", "Si", "Pd", "Pd", "Pd", "Pd", "La", "La", "Si", "Si", "Si", "Si", "Si", "Pd", "Si", "Si", "Pd", "Pd", "Pd", "Si", "Si", "Si", "Si", "Si", "Si", "Si", "Si", "Si", "Si", "Si", "Si", "Si", "Si", "Si", "Si", "Si", "Si", "Si", "Si", "Si", "Si", "Si", "Si", "Si", "Si", "Si", "Si", "Si", "Si", "Si", "Si", "Si", "Si", "Si", "Si", "Si", "Si", "Si", "Si", "Si", "Si", "Si", "Si", "Si", "Si", "Si", "Si", "Si", "Si", "Si", "Si", "Si", "Si", "Si", "Si", "Si", "Si", "Si", "Si", "Si", "Si", "Si", "Si", "Si", "Si", "Si", "Si", "Si", "Si", "Si", "Si", "Si", "Si", "Si", "Si", "Si", "Si", "Si", "Si", "Si", "Si", "Si", "Si", "Si", "Si", "Si", "Si", "Si", "Si", "Si", "Si", "Si", "Si", "Si", "Si", "Si", "Si", "Si", "Si", "Si", "Si", "Si", "Si", "Si", "Si", "Si", "Si", "Si", "Si", "Si", "Si", "Pd", "Si", "Si", "Si", "Si", "Si", "Si", "Si", "Si", "Pd", "Pd", "Si", "Pd", "Pd", "Pd", "Si", "Si", "Si", "Pd", "Pd", "Pd", "La", "Pd", "La", "Si", "La", "Pd", "Si", "Si", "Pd", "Si", "Pd", "Pd", "Pd", "La", "Pd", "Pd", "Si", "Si", "Pd", "Pd", "Pd", "La", "La", "Pd", "Pd", "Pd", "Pd", "Pd", "Pd", "Pd", "Pd", "Pd", "Pd", "La", "La", "Pd", "Pd", "Pd", "Pd", "Pd", "Pd", "Pd", "Pd", "Pd", "Pd", "La", "La", "Pd", "Pd", "Pd", "Pd"], "cartesian_positions_angstrom": [[-6.04, 4.791, -17.513], [-15.524, 4.849, -17.33], [-15.543, 2.14, -17.443], [-5.962, 2.081, -17.349], [-10.287, 3.148, -17.128], [-0.657, 3.715, -17.1], [-18.349, 0.893, -16.845], [-8.754, 0.569, -16.875], [-4.005, 0.588, -16.325], [-13.552, 0.855, -16.245], [-7.627, 3.462, -15.648], [-2.051, 5.051, -15.574], [-17.175, 3.544, -15.539], [-11.553, 1.773, -15.547], [-11.387, 4.717, -15.242], [-1.865, 2.068, -15.229], [-6.317, 0.602, -14.949], [-15.887, 0.949, -14.918], [-14.289, 3.582, -14.775], [-4.821, 3.358, -14.716], [-0.167, 3.724, -14.721], [-9.66, 3.046, -14.659], [-7.963, 4.956, -13.69], [-17.638, 2.034, -13.674], [-17.222, 4.942, -13.585], [-9.85, 0.93, -13.391], [-12.265, 0.275, -13.316], [-2.779, 1.059, -13.327], [-0.199, 0.449, -13.301], [-2.183, 4.021, -13.151], [-11.79, 2.836, -13.125], [-14.588, 0.68, -12.957], [-5.148, 0.79, -12.923], [-13.708, 2.511, -11.725], [-4.085, 4.408, -11.724], [-1.403, 2.146, -11.703], [-10.912, 4.65, -11.678], [-9.6, 2.609, -11.654], [-7.637, 3.902, -11.625], [-15.38, 4.245, -11.584], [-0.076, 4.174, -11.578], [-17.334, 2.891, -11.527], [-5.661, 2.633, -11.494], [-7.687, 5.412, -9.721], [-17.337, 1.368, -9.666], [-13.474, 1.405, -9.644], [-9.6, 1.405, -9.621], [-3.847, 5.433, -9.615], [-11.523, 0.071, -9.597], [-15.385, 0.035, -9.585], [-1.92, 1.335, -9.576], [-0.028, 5.407, -9.575], [-5.754, 1.35, -9.551], [-7.68, 4.125, -7.723], [-17.302, 2.69, -7.703], [-11.521, 4.092, -7.714], [-13.455, 2.747, -7.709], [-1.916, 2.725, -7.686], [-3.846, 4.062, -7.701], [-9.582, 2.752, -7.694], [-15.396, 4.077, -7.691], [-5.786, 2.73, -7.661], [-19.21, 4.051, -7.666], [-13.458, 1.368, -5.784], [-9.612, 1.374, -5.777], [-5.768, 1.36, -5.756], [-1.921, 1.353, -5.768], [-17.302, 1.351, -5.766], [-11.534, 0.007, -5.777], [-7.693, 0.011, -5.773], [-3.846, -0.005, -5.777], [0.005, -0.003, -5.764], [-15.38, -0.002, -5.768], [-11.539, 4.08, -3.846], [-7.693, 4.08, -3.846], [-3.846, 4.08, -3.846], [0.0, 4.08, -3.846], [-15.386, 4.08, -3.846], [-9.616, 2.72, -3.846], [-5.77, 2.72, -3.846], [-1.923, 2.72, -3.846], [-17.309, 2.72, -3.846], [-13.462, 2.72, -3.846], [-9.616, 1.36, -1.923], [-5.77, 1.36, -1.923], [-1.923, 1.36, -1.923], [-17.309, 1.36, -1.923], [-13.462, 1.36, -1.923], [-7.693, 0.0, -1.923], [-3.846, 0.0, -1.923], [-19.232, 0.0, -1.923], [-15.386, 0.0, -1.923], [-11.539, 0.0, -1.923], [-7.693, 4.08, 0.0], [-3.846, 4.08, 0.0], [0.0, 4.08, 0.0], [-15.386, 4.08, 0.0], [-11.539, 4.08, 0.0], [-5.77, 2.72, 0.0], [-1.923, 2.72, 0.0], [-17.309, 2.72, 0.0], [-13.462, 2.72, 0.0], [-9.616, 2.72, 0.0], [-5.77, 1.36, 1.923], [-1.923, 1.36, 1.923], [-17.309, 1.36, 1.923], [-13.462, 1.36, 1.923], [-9.616, 1.36, 1.923], [-3.846, 0.0, 1.923], [-19.232, 0.0, 1.923], [-15.386, 0.0, 1.923], [-11.539, 0.0, 1.923], [-7.693, 0.0, 1.923], [-3.846, 4.08, 3.846], [0.0, 4.08, 3.846], [-15.386, 4.08, 3.846], [-11.539, 4.08, 3.846], [-7.693, 4.08, 3.846], [-1.923, 2.72, 3.846], [-17.309, 2.72, 3.846], [-13.462, 2.72, 3.846], [-9.616, 2.72, 3.846], [-5.77, 2.72, 3.846], [-1.924, 1.357, 5.792], [-17.303, 1.357, 5.795], [-13.474, 1.332, 5.74], [-9.638, 1.385, 5.766], [-5.759, 1.347, 5.767], [0.0, -0.011, 5.785], [-15.396, -0.006, 5.764], [-11.545, 0.011, 5.778], [-7.714, 0.019, 5.755], [-3.833, -0.023, 5.801], [-19.215, 4.012, 7.691], [-7.72, 4.067, 7.649], [-5.77, 2.757, 7.649], [-13.458, 2.719, 7.608], [-9.675, 2.74, 7.699], [-15.362, 4.097, 7.713], [-3.82, 4.087, 7.77], [-1.931, 2.665, 7.763], [-11.6, 4.12, 7.718], [-17.263, 2.709, 7.773], [-17.375, 0.359, 8.382], [-7.802, 0.032, 9.504], [-9.755, 1.304, 9.531], [-5.827, 1.454, 9.595], [-1.846, 1.357, 9.749], [-3.91, 0.02, 9.732], [-0.14, 5.106, 9.782], [-13.54, 1.73, 9.732], [-12.359, 5.05, 9.781], [-15.017, 5.253, 9.814], [-16.044, 2.494, 10.018], [-17.181, 0.461, 10.805], [-6.164, 4.897, 11.164], [-0.955, 3.184, 11.153], [-11.449, 1.354, 11.148], [-14.1, 3.633, 11.216], [-17.944, 2.804, 11.476], [-5.323, 2.693, 11.556], [-3.166, 1.511, 11.818], [-3.486, 4.233, 11.763], [-11.896, 4.038, 11.915], [-8.378, 1.634, 12.193], [-16.218, 4.212, 12.392], [-0.446, 0.349, 12.745], [-7.22, 4.354, 13.147], [-13.969, 1.16, 13.083], [-5.567, 1.212, 13.364], [-1.955, 3.031, 13.37], [-11.061, 0.25, 13.418], [-16.867, 1.384, 13.267], [-11.104, 2.493, 13.534], [-9.442, 4.137, 13.943], [-18.724, 3.239, 13.847], [-2.931, 1.343, 14.698], [-4.549, 4.051, 14.694], [-7.29, 2.746, 14.919], [-7.382, 5.524, 15.137], [-16.904, 2.566, 15.416], [-16.837, 4.982, 14.766], [-14.831, 3.732, 15.04], [-12.126, 4.108, 14.91], [-1.618, 4.258, 15.376], [-10.402, 1.264, 16.37], [-0.639, 1.563, 16.626], [-15.146, 0.979, 15.748], [-5.317, 1.431, 16.133], [-8.801, 3.952, 16.806], [-18.24, 4.314, 16.577], [-13.186, 2.606, 16.929], [-3.31, 2.746, 17.234], [-13.123, 5.362, 17.107], [-3.367, 5.457, 17.145], [-7.597, 1.378, 17.491], [-17.099, 1.54, 17.542], [-6.289, 4.072, 18.296], [-15.768, 4.203, 18.307], [-11.138, 3.889, 18.024], [-1.324, 4.209, 18.166], [-4.95, 1.344, 18.901], [-14.545, 1.434, 18.898], [-9.194, 5.333, 19.147], [-18.731, 5.704, 19.269], [-9.178, 2.602, 19.246], [-18.546, 3.0, 19.274], [-3.619, 4.171, 19.621], [-13.232, 4.027, 19.62], [-2.419, 1.472, 20.249], [-11.971, 1.269, 20.111], [-7.185, 1.218, 20.294], [-16.717, 1.489, 20.408], [-1.027, 4.258, 20.981], [-10.67, 3.944, 20.978]]}, "structure_relaxed_in_r2scan": {"lattice_angstrom": [[0.0, 5.44, 0.0], [-19.232, 0.0, 0.0], [0.851, -2.058, 38.812]], "species": ["Pd", "Pd", "Pd", "Pd", "Pd", "Pd", "La", "La", "Pd", "Pd", "Pd", "Si", "Pd", "Si", "Pd", "Pd", "Pd", "Pd", "La", "La", "Si", "Si", "Si", "Si", "Si", "Pd", "Si", "Si", "Pd", "Pd", "Pd", "Si", "Si", "Si", "Si", "Si", "Si", "Si", "Si", "Si", "Si", "Si", "Si", "Si", "Si", "Si", "Si", "Si", "Si", "Si", "Si", "Si", "Si", "Si", "Si", "Si", "Si", "Si", "Si", "Si", "Si", "Si", "Si", "Si", "Si", "Si", "Si", "Si", "Si", "Si", "Si", "Si", "Si", "Si", "Si", "Si", "Si", "Si", "Si", "Si", "Si", "Si", "Si", "Si", "Si", "Si", "Si", "Si", "Si", "Si", "Si", "Si", "Si", "Si", "Si", "Si", "Si", "Si", "Si", "Si", "Si", "Si", "Si", "Si", "Si", "Si", "Si", "Si", "Si", "Si", "Si", "Si", "Si", "Si", "Si", "Si", "Si", "Si", "Si", "Si", "Si", "Si", "Si", "Si", "Si", "Si", "Si", "Si", "Si", "Si", "Si", "Si", "Si", "Si", "Si", "Si", "Si", "Si", "Si", "Si", "Si", "Si", "Si", "Pd", "Si", "Si", "Si", "Si", "Si", "Si", "Si", "Si", "Pd", "Pd", "Si", "Pd", "Pd", "Pd", "Si", "Si", "Si", "Pd", "Pd", "Pd", "La", "Pd", "La", "Si", "La", "Pd", "Si", "Si", "Pd", "Si", "Pd", "Pd", "Pd", "La", "Pd", "Pd", "Si", "Si", "Pd", "Pd", "Pd", "La", "La", "Pd", "Pd", "Pd", "Pd", "Pd", "Pd", "Pd", "Pd", "Pd", "Pd", "La", "La", "Pd", "Pd", "Pd", "Pd", "Pd", "Pd", "Pd", "Pd", "Pd", "Pd", "La", "La", "Pd", "Pd", "Pd", "Pd"], "cartesian_positions_angstrom": [[-6.012, 4.759, -17.511], [-15.526, 4.875, -17.324], [-15.488, 2.173, -17.404], [-5.967, 2.061, -17.354], [-10.238, 3.167, -17.125], [-0.628, 3.715, -17.122], [-18.33, 0.904, -16.885], [-8.729, 0.578, -16.875], [-3.99, 0.58, -16.335], [-13.543, 0.826, -16.163], [-7.635, 3.481, -15.667], [-2.028, 5.053, -15.603], [-17.191, 3.544, -15.569], [-11.521, 1.779, -15.564], [-11.401, 4.696, -15.246], [-1.924, 2.099, -15.271], [-6.27, 0.548, -14.958], [-15.903, 0.937, -14.917], [-14.299, 3.558, -14.749], [-4.829, 3.316, -14.712], [-0.196, 3.712, -14.724], [-9.655, 3.051, -14.638], [-7.954, 4.954, -13.701], [-17.665, 2.038, -13.699], [-17.298, 4.947, -13.611], [-9.873, 0.903, -13.383], [-12.283, 0.309, -13.325], [-2.787, 1.059, -13.335], [-0.264, 0.483, -13.279], [-2.2, 4.005, -13.143], [-11.774, 2.85, -13.098], [-14.596, 0.656, -12.916], [-5.149, 0.778, -12.898], [-13.69, 2.486, -11.698], [-4.087, 4.41, -11.705], [-1.391, 2.153, -11.709], [-10.889, 4.656, -11.686], [-9.601, 2.606, -11.643], [-7.655, 3.907, -11.63], [-15.352, 4.228, -11.562], [-0.056, 4.175, -11.574], [-17.317, 2.89, -11.553], [-5.675, 2.64, -11.493], [-7.69, 5.407, -9.725], [-17.333, 1.364, -9.678], [-13.469, 1.392, -9.621], [-9.604, 1.397, -9.618], [-3.848, 5.433, -9.6], [-11.527, 0.059, -9.604], [-15.38, 0.026, -9.568], [-1.924, 1.341, -9.582], [-0.026, 5.414, -9.572], [-5.758, 1.344, -9.548], [-7.684, 4.121, -7.727], [-17.305, 2.688, -7.713], [-11.521, 4.088, -7.717], [-13.454, 2.748, -7.702], [-1.918, 2.724, -7.688], [-3.848, 4.059, -7.694], [-9.583, 2.746, -7.695], [-15.399, 4.074, -7.68], [-5.79, 2.729, -7.661], [-19.213, 4.053, -7.669], [-13.458, 1.366, -5.784], [-9.613, 1.374, -5.776], [-5.772, 1.36, -5.756], [-1.923, 1.353, -5.771], [-17.306, 1.353, -5.772], [-11.533, 0.004, -5.782], [-7.694, 0.009, -5.777], [-3.848, -0.003, -5.777], [0.004, -0.004, -5.765], [-15.383, -0.0, -5.765], [-11.539, 4.08, -3.846], [-7.693, 4.08, -3.846], [-3.846, 4.08, -3.846], [0.0, 4.08, -3.846], [-15.386, 4.08, -3.846], [-9.616, 2.72, -3.846], [-5.77, 2.72, -3.846], [-1.923, 2.72, -3.846], [-17.309, 2.72, -3.846], [-13.462, 2.72, -3.846], [-9.616, 1.36, -1.923], [-5.77, 1.36, -1.923], [-1.923, 1.36, -1.923], [-17.309, 1.36, -1.923], [-13.462, 1.36, -1.923], [-7.693, 0.0, -1.923], [-3.846, 0.0, -1.923], [-19.232, 0.0, -1.923], [-15.386, 0.0, -1.923], [-11.539, 0.0, -1.923], [-7.693, 4.08, 0.0], [-3.846, 4.08, 0.0], [0.0, 4.08, 0.0], [-15.386, 4.08, 0.0], [-11.539, 4.08, 0.0], [-5.77, 2.72, 0.0], [-1.923, 2.72, 0.0], [-17.309, 2.72, 0.0], [-13.462, 2.72, 0.0], [-9.616, 2.72, 0.0], [-5.77, 1.36, 1.923], [-1.923, 1.36, 1.923], [-17.309, 1.36, 1.923], [-13.462, 1.36, 1.923], [-9.616, 1.36, 1.923], [-3.846, 0.0, 1.923], [-19.232, 0.0, 1.923], [-15.386, 0.0, 1.923], [-11.539, 0.0, 1.923], [-7.693, 0.0, 1.923], [-3.846, 4.08, 3.846], [0.0, 4.08, 3.846], [-15.386, 4.08, 3.846], [-11.539, 4.08, 3.846], [-7.693, 4.08, 3.846], [-1.923, 2.72, 3.846], [-17.309, 2.72, 3.846], [-13.462, 2.72, 3.846], [-9.616, 2.72, 3.846], [-5.77, 2.72, 3.846], [-1.923, 1.359, 5.799], [-17.313, 1.332, 5.784], [-13.474, 1.334, 5.744], [-9.647, 1.386, 5.759], [-5.757, 1.342, 5.765], [-0.007, -0.028, 5.78], [-15.398, -0.006, 5.757], [-11.548, 0.01, 5.773], [-7.716, 0.029, 5.75], [-3.829, -0.026, 5.804], [-19.196, 4.015, 7.706], [-7.732, 4.076, 7.643], [-5.785, 2.764, 7.636], [-13.47, 2.737, 7.601], [-9.686, 2.747, 7.675], [-15.379, 4.099, 7.7], [-3.823, 4.078, 7.775], [-1.921, 2.66, 7.787], [-11.609, 4.135, 7.726], [-17.248, 2.703, 7.748], [-17.409, 0.423, 8.41], [-7.814, 0.021, 9.509], [-9.711, 1.406, 9.567], [-5.847, 1.443, 9.567], [-1.863, 1.311, 9.761], [-3.939, 0.018, 9.711], [-0.138, 5.107, 9.806], [-13.535, 1.769, 9.741], [-12.371, 5.104, 9.786], [-15.03, 5.293, 9.794], [-16.065, 2.519, 10.013], [-17.224, 0.48, 10.818], [-6.16, 4.892, 11.161], [-0.978, 3.169, 11.115], [-11.425, 1.371, 11.147], [-14.098, 3.681, 11.213], [-17.967, 2.853, 11.474], [-5.304, 2.692, 11.525], [-3.182, 1.537, 11.837], [-3.505, 4.273, 11.758], [-11.878, 4.035, 11.909], [-8.369, 1.647, 12.216], [-16.221, 4.235, 12.372], [-0.476, 0.334, 12.772], [-7.226, 4.388, 13.165], [-13.944, 1.15, 13.071], [-5.562, 1.218, 13.355], [-1.946, 3.038, 13.358], [-11.062, 0.246, 13.423], [-16.874, 1.392, 13.218], [-11.101, 2.496, 13.546], [-9.434, 4.152, 13.958], [-18.726, 3.239, 13.85], [-2.925, 1.374, 14.719], [-4.542, 4.066, 14.705], [-7.271, 2.756, 14.915], [-7.388, 5.54, 15.152], [-16.899, 2.549, 15.4], [-16.802, 5.009, 14.762], [-14.82, 3.74, 15.046], [-12.12, 4.117, 14.928], [-1.611, 4.224, 15.404], [-10.419, 1.259, 16.395], [-0.627, 1.558, 16.63], [-15.111, 0.997, 15.723], [-5.315, 1.431, 16.14], [-8.807, 3.952, 16.81], [-18.221, 4.319, 16.571], [-13.192, 2.61, 16.941], [-3.316, 2.764, 17.23], [-13.117, 5.364, 17.117], [-3.352, 5.468, 17.157], [-7.586, 1.395, 17.508], [-17.047, 1.525, 17.55], [-6.289, 4.091, 18.273], [-15.714, 4.186, 18.278], [-11.136, 3.874, 18.047], [-1.3, 4.198, 18.168], [-4.934, 1.348, 18.898], [-14.495, 1.438, 18.94], [-9.194, 5.361, 19.141], [-18.705, 5.704, 19.26], [-9.152, 2.634, 19.278], [-18.492, 2.993, 19.255], [-3.586, 4.16, 19.627], [-13.219, 4.067, 19.646], [-2.394, 1.469, 20.216], [-11.939, 1.301, 20.136], [-7.15, 1.213, 20.278], [-16.674, 1.462, 20.407], [-0.991, 4.231, 20.952], [-10.664, 4.009, 20.977]]}}], "notes_on_the_results": {"notes": ["in all of its cells the two crystals have mixed, so the interface isn't abrupt: the barrier there is that of the mixed layer found, and not of the contact's own crystal and face, and the interface energy includes the heat of that reaction, as far as this thin cell and short search let it go", "the search could add or remove atoms at the chemical potentials given, as if from a reservoir, and the interface energy includes what that gained; had the two crystals been their only source, with pure elements left over, the same cells would give −0.79 J/m², or less if those elements reacted in turn"]}, "run_times": ["structure search with the learned potential PET-MAD, 3 runs (198 to 215 atoms): 611 to 839 s each on 16 vCPUs (Intel Xeon).", "r²SCAN relaxation in our DFT code, 2 runs (212 to 215 atoms): 789 to 1,067 s each on 16 vCPUs (AMD EPYC, Intel Xeon).", "r²SCAN single point in our DFT code (212 atoms): 483 s on 60 vCPUs (AMD EPYC).", "r²SCAN single point in our DFT code (215 atoms): 157 s on 60 vCPUs (AMD EPYC)."]}